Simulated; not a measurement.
{"material": "amorphous Si₅₁Al₂₇Ca₂₂ oxide", "nominal_atomic_percent": {"Al": 10.21, "Ca": 8.32, "O": 62.19, "Si": 19.28}, "how_its_cells_were_made": "The learned potential PET-MAD-S 1.6 cooled 6 melts of about 98 atoms (starting temperature 3800 to 4400 K) at 84 to 96 K/ps, with its pressure corrected to DFT's, to 45% of their starting temperature, and then to 300 K in a few ps. VASP, in r²SCAN+rVV10 without spin, then relaxed each glass's atoms and volume at 0 K. Springs kept the hot anions from pairing. So fast a quench leaves more disorder than a real glass has, and the composition may really crystallise or unmix.", "cells": 6, "density": {"method": "The volume that VASP's r²SCAN+rVV10 gave after the learned potential's quench.", "known_error": "It was 4% from the measured density (root mean square) in 45 oxide glasses and dense films.", "g_per_cm3": 2.73}, "thermal_conductivity": {"method": "Calculated by the harmonic theory of Allen and Feldman, in r²SCAN+rVV10 without spin, by our plane-wave PAW DFT code. That relaxed each cell's atoms again at its volume, to 0.003 eV/Å, and found its force constants by perturbation theory, at 500 eV and Γ. They were interpolated to 4×4×4 wavevectors, with the long-ranged forces of the Born charges. A mode's diffusivity sums its couplings to the others by the heat flux, and we gave that sum's delta function a Gaussian's standard deviation of 1.4 meV, which is four spacings of the lower half of the modes. The modes have Bose–Einstein statistics, and the structure is frozen at every temperature. Anharmonicity, the long free paths of sound waves, any electrons' heat and a film's interfaces are left out.", "known_error": "It usually reads low, and it failed its check on films. For about 55 bulk oxide glasses at room temperature, it gave a median 0.8 of the measured value, and 0.65 to 1.1 for eight in ten. About a quarter of those were measured as diffusivities, which we multiplied by our own heat capacities. For 19 oxide and nitride films the median was 0.8 too, but that range was 0.5 to 1.6, and it predicted the changes between one laboratory's films no better than assuming none. In–Zn and In–Ga–Zn oxides read 0.45 to 0.75, and no oxide of Hf or Zr could be checked. Other temperatures are nearly unchecked, and the cold values can be much lower still, as Si₃N₄'s was at 100 K.", "numerical_tests": "In tests on three to fourteen oxide cells each, other k-points, a higher cutoff or HSE06 moved the value at 300 K by under 2%. Twice the atoms moved Al₂O₃'s by 2%, and SiO₂'s by −1 ± 8%. VASP's force constants, with our own sum, agreed within 3% in two cells.", "cautions": ["Some of these results are doubtful; see the notes after them."], "at_300_k_w_per_m_k": 0.948, "its_standard_error_over_the_cells": 0.03, "by_cell_at_300_k_w_per_m_k": {"1": 0.864, "2": 0.972, "3": 0.955, "4": 1.08, "5": 0.909, "6": 0.914}, "thermal_diffusivity_at_300_k_mm2_per_s": 0.467, "by_temperature_w_per_m_k": {"100 K": 0.474, "150 K": 0.662, "200 K": 0.791, "250 K": 0.882, "300 K": 0.948, "400 K": 1.04, "500 K": 1.09, "600 K": 1.13}, "notes_on_the_results": {"cautions": ["In cell 4, some interpolated modes away from Γ are imaginary, and are left out.", "In cell 4, halving or doubling the Gaussian changes the value at 100 K by 18%."]}}, "minimum_thermal_conductivity": {"method": "Cahill and Pohl's formula, for comparison, with the speeds of sound from Voigt's averages of VASP's r²SCAN+rVV10 elastic constants. For those a learned potential proposed how the ions follow a strain.", "known_error": "For about 75 oxides and nitrides, the value at 300 K was a median 1.0 times the measured one, and 0.7 to 1.6 for eight in ten. Such cells' Young's moduli average about a fifth under the measured ones, so the speeds are probably a tenth low.", "longitudinal_and_transverse_speeds_km_per_s": [6.24, 3.47], "at_300_k_w_per_m_k": 1.1, "at_high_temperature_w_per_m_k": 1.3}, "thermodynamics": {"method": "Our harmonic sums over the same r²SCAN+rVV10 modes of our DFT code, at constant volume.", "known_error": "They weren't checked against measurements. They leave out anharmonicity, expansion, the glass transition and the configurational entropy.", "heat_capacity_j_per_g_k": {"100 K": 0.273, "150 K": 0.429, "200 K": 0.556, "250 K": 0.66, "300 K": 0.744, "400 K": 0.868, "500 K": 0.948, "600 K": 1.0}, "vibrational_entropy_at_300_k_j_per_k_and_mole_of_atoms": 15.4, "zero_point_energy_mev_per_atom": 93.1}, "vibrations": {"method": "Our sums over the same harmonic r²SCAN+rVV10 modes and Allen–Feldman diffusivities of our DFT code, with the cells pooled. A participation ratio is 1 where all atoms share a mode's energy equally.", "known_error": "They weren't checked against measurements. In four cells of various glasses, VASP's wavenumbers agreed within about 5 cm⁻¹ (root mean square). So small a cell describes the lowest band poorly, and overstates a localised mode's participation ratio.", "columns": ["per cent of the modes", "their mean diffusivity in mm²/s", "per cent of the conductivity at 300 K", "their mean participation ratio at Γ", "per cent of the infrared intensity at Γ, by the Born charges of every cell"], "by_wavenumber_per_cm": {"0 to 100": [5.6, 0.895, 16.5, 0.38, 0.5], "100 to 200": [14.2, 0.638, 29.0, 0.42, 2.5], "200 to 300": [14.3, 0.52, 22.1, 0.45, 4.6], "300 to 400": [13.3, 0.403, 14.3, 0.47, 6.1], "400 to 500": [11.5, 0.313, 8.3, 0.44, 10.7], "500 to 600": [7.0, 0.239, 3.3, 0.34, 5.0], "600 to 700": [6.5, 0.271, 2.8, 0.29, 7.3], "700 to 800": [6.6, 0.188, 1.6, 0.25, 7.1], "800 to 900": [3.7, 0.089, 0.3, 0.1, 10.1], "900 to 1000": [6.5, 0.148, 0.7, 0.14, 20.4], "1000 to 1100": [6.9, 0.208, 0.8, 0.17, 16.3], "1100 to 1200": [3.7, 0.214, 0.3, 0.09, 8.6], "1200 to 1300": [0.4, 0.1, 0.0, 0.02, 0.8]}}, "dielectric_response": {"method": "Perturbation theory in r²SCAN+rVV10 by our DFT code, on a shifted 2×2×2 mesh, with the ions' part from the harmonic modes at Γ. One soft mode can dominate that part in a cell, so these are medians over every cell.", "known_error": "These weren't themselves checked against measurements. In 356 oxide cells both constants were a median 2% above those of a method in VASP, whose static constant erred by about 25% against measured oxides. That one was 1.6 to 1.8 times too high for five of nine films with much La or Zr, and only 0.4 to 0.6 of the four highest measured constants, those of Nb₂O₅, SrTa₂O₆, LaLuO₃ and a bismuth borate.", "electronic_dielectric_constant": 2.53, "static_dielectric_constant": 6.9, "mean_born_charges_e": {"Al": 2.68, "Ca": 2.36, "O": -1.73, "Si": 3.14}}, "run_times": ["r²SCAN+rVV10 relaxation, perturbation theory with a field and Allen–Feldman sums in our DFT code, 6 runs (98 to 100 atoms): 377 to 514 s each on 16 vCPUs (AMD EPYC)."]}